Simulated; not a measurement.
{"formula": "RbCuC2", "space_group": "P4_2/mmc", "property": "phonon spectrum", "method": {"name": "harmonic phonons by finite displacements in r²SCAN", "program": "The DFT code for the forces and phonopy 4.13 for the interpolation, with our own scripts for the force constants and sums", "known_error": "In our tests of r²SCAN on insulators without moments, the highest optical frequency at Γ, without any longitudinal shift, was typically 1.3% from the measured one (91 crystals) and the entropy at 298 K 1.2% (62), with nine in ten within about 6 and 4%, but one soft polar mode was 30% too low."}, "notes": ["The force constants are from frozen waves at 8 distinct wavevectors, on a superlattice that is at least 13 Å across.", "The LO–TO splitting is from Born charges and ε∞ found by perturbation theory with r²SCAN.", "The sums over the modes are given whether or not the crystal survives to each temperature, and leave out anharmonicity and thermal expansion.", "An instability between the calculated wavevectors could be missed, as could a weak one to a uniform strain.", "The Debye temperature is that of a Debye spectrum with the same mean frequency, and can lie far from the usual one, which rests on the sound waves.", "The dispersion's lines are in the reciprocal axes of the conventional cell, and run from Γ up to the wave that doubles the primitive cell. A point with * is interpolated, which is least sure for the lowest branches, and can make a real mode imaginary. At ζ = 0 the longitudinal modes have their shift for that direction.", "The remaining notes are on the crystal's structure and ground state.", "In an intermetallic compound, boride, carbide or silicide of a transition metal, the gap in r²SCAN can be too wide as well as too narrow."], "structure": {"cell": {"a": 4.892, "c": 8.334}, "sites": [["Rb", "2e", 0, 0, 0.25], ["Cu", "2b", 0.5, 0.5, 0], ["C", "4k", 0.1274, 0.5, 0.5]], "relaxed_in": "r²SCAN", "starting_structure": "a measured one from the Crystallography Open Database"}, "values": {"has_imaginary_modes": false, "highest_frequency_cm-1": 1992, "optical_frequencies_at_gamma_cm-1": [39, 39, 57, 57, 64, 88, 89, 89, 100, 288, 302, 302, 307, 340, 340, 344, 345, 673, 673, 1991, 1992], "frequencies_at_zone_boundary_cm-1": {"Z": [16, 16, 30, 30, 45, 45, 61, 61, 88, 88, 102, 102, 302, 302, 311, 311, 341, 341, 344, 344, 673, 673, 1991, 1991], "X": [25, 33, 35, 56, 56, 59, 65, 67, 81, 82, 97, 170, 174, 292, 314, 339, 340, 345, 440, 447, 644, 673, 1972, 1991], "R": [32, 34, 37, 48, 55, 58, 67, 77, 80, 83, 88, 171, 174, 293, 314, 339, 341, 345, 440, 447, 644, 673, 1972, 1991], "M": [50, 53, 53, 62, 62, 63, 66, 70, 72, 72, 162, 162, 180, 198, 339, 339, 438, 441, 449, 449, 642, 644, 1970, 1970], "A": [52, 52, 57, 57, 65, 65, 69, 69, 72, 72, 162, 162, 188, 188, 339, 339, 440, 440, 449, 449, 643, 643, 1970, 1970]}, "dispersion_cm-1": {"(ζ, 0, 0)": {"ζ = 0": [0, 0, 0, 39, 44, 57, 57, 64, 88, 89, 100, 100, 288, 302, 307, 310, 340, 340, 344, 345, 673, 673, 1991, 1992], "ζ = 1/8*": [3, 9, 31, 36, 54, 57, 67, 87, 87, 95, 100, 132, 260, 265, 298, 311, 341, 345, 372, 378, 670, 673, 1988, 1991], "ζ = 1/4*": [14, 20, 33, 47, 47, 56, 71, 82, 83, 89, 100, 215, 218, 236, 295, 313, 341, 345, 409, 415, 662, 672, 1980, 1991], "ζ = 3/8*": [26, 27, 33, 45, 56, 60, 70, 73, 81, 84, 98, 182, 185, 293, 311, 314, 341, 345, 432, 439, 650, 672, 1974, 1991], "ζ = 1/2": [25, 33, 35, 56, 56, 59, 65, 67, 81, 82, 97, 170, 174, 292, 314, 339, 340, 345, 440, 447, 644, 673, 1972, 1991]}, "(ζ, ζ, 0)": {"ζ = 0": [0, 0, 0, 39, 44, 57, 57, 64, 88, 89, 100, 100, 288, 302, 307, 310, 340, 340, 344, 345, 673, 673, 1991, 1992], "ζ = 1/8*": [13, 26, 33, 50, 59, 68, 85, 86, 94, 98, 128, 131, 254, 266, 267, 273, 370, 374, 378, 380, 670, 670, 1987, 1988], "ζ = 1/4": [28, 38, 39, 52, 63, 71, 77, 79, 83, 92, 209, 216, 220, 231, 234, 236, 406, 411, 416, 418, 661, 661, 1979, 1980], "ζ = 3/8*": [37, 43, 50, 66, 66, 66, 69, 69, 73, 82, 175, 177, 190, 206, 311, 311, 430, 433, 440, 441, 649, 650, 1972, 1973], "ζ = 1/2": [50, 53, 53, 62, 62, 63, 66, 70, 72, 72, 162, 162, 180, 198, 339, 339, 438, 441, 449, 449, 642, 644, 1970, 1970]}, "(0, 0, ζ)": {"ζ = 0": [0, 0, 0, 39, 39, 57, 57, 64, 89, 89, 100, 105, 302, 302, 307, 314, 340, 340, 344, 345, 673, 673, 1991, 1992], "ζ = 1/8*": [5, 5, 13, 38, 38, 58, 58, 63, 89, 89, 100, 105, 302, 302, 307, 314, 340, 340, 344, 345, 673, 673, 1991, 1992], "ζ = 1/4*": [10, 10, 25, 35, 35, 59, 59, 59, 88, 88, 100, 104, 302, 302, 308, 313, 341, 341, 344, 345, 673, 673, 1991, 1991], "ζ = 3/8*": [14, 14, 32, 32, 36, 53, 60, 60, 88, 88, 101, 103, 302, 302, 309, 312, 341, 341, 344, 344, 673, 673, 1991, 1991], "ζ = 1/2": [16, 16, 30, 30, 45, 45, 61, 61, 88, 88, 102, 102, 302, 302, 311, 311, 341, 341, 344, 344, 673, 673, 1991, 1991]}}, "density_of_states": {"bin_width_cm-1": 100, "percent_of_modes": [43, 8, 12, 10, 10, 0, 8, 0, 0, 0, 0, 0, 0, 0, 0, 0, 0, 0, 0, 8]}, "mean_frequency_cm-1": 369, "mean_frequency_by_element_cm-1": {"Rb": 65, "Cu": 162, "C": 625}, "debye_temperature_of_the_mean_frequency_K": 708, "widest_gap_cm-1": 1297, "branch_groups": [{"branches": 20, "range_cm-1": [0, 449], "kinetic_energy_percent": {"C": 42, "Rb": 30, "Cu": 28}}, {"branches": 2, "range_cm-1": [642, 673], "kinetic_energy_percent": {"C": 85, "Cu": 15}}, {"branches": 2, "range_cm-1": [1970, 1992], "kinetic_energy_percent": {"C": 100}}], "zero_point_energy_meV_per_atom": 68.7, "vibrational_free_energy_meV_per_atom": {"50 K": 67, "100 K": 62, "200 K": 41, "298 K": 11, "600 K": -116, "1000 K": -339}, "vibrational_entropy_J_per_K_mol_atoms": {"50 K": 6.9, "100 K": 14.3, "200 K": 25.0, "298 K": 32.6, "600 K": 47.5, "1000 K": 59.2}, "isochoric_heat_capacity_J_per_K_mol_atoms": {"50 K": 8.7, "100 K": 13.0, "200 K": 17.8, "298 K": 19.9, "600 K": 22.4, "1000 K": 23.6}, "isochoric_specific_heat_at_298_K_J_per_g_K": 0.461, "mean_on_site_force_constant_N_per_m": {"Rb": 25, "Cu": 198, "C": 554}, "rms_displacement_along_one_axis_at_298_K_Å": {"Rb": 0.195, "Cu": 0.182, "C": 0.174}, "rms_displacement_along_one_axis_at_0_K_Å": {"Rb": 0.061, "Cu": 0.059, "C": 0.074}, "rms_displacement_by_axis_at_298_K_Å": {"Rb": {"c": 0.176, "perpendicular to c": 0.204}, "Cu": {"c": 0.23, "perpendicular to c": 0.152}, "C": {"c": 0.212, "perpendicular to c": 0.152}}}, "measured": ["Measured: highest zone-centre phonon 1949 cm⁻¹ (powder, FT-Raman)."], "ground_state": {"method": "r²SCAN", "program": "dft", "energy_above_hull_meV_per_atom": 264, "magnetic_order": "none"}, "notes_on_the_results": {"notes": ["The optical frequencies at Γ are without the shift of the longitudinal modes, which takes none above the highest.", "The zone's boundary is listed only where a wave doubles the cell. The softest mode there has 65% of its kinetic energy on Rb and 26% on Cu, and moves the atoms mostly perpendicular to c. Rb moves furthest."]}, "run_times": {"this_property": ["r²SCAN single point, 7 runs (8 atoms, 128 k-points): 15 to 56 s each on 4 vCPUs (Intel Xeon), summing to 4.3 min.", "r²SCAN single point, 23 runs: from 9 s (16 atoms, 64 k-points) to 53 s (32 atoms, 32 k-points) on 16 vCPUs, summing to 9.8 min.", "r²SCAN DFPT permittivity and Born charges with their ground state (8 atoms, 72 k-points, further k-points of its own for the field's response): 71 s on 4 vCPUs (Intel Xeon).", "phonopy, phonon spectrum and thermal properties from given force constants (8 atoms): 2 s on 4 vCPUs (AMD EPYC).", "phonopy, phonon density of states from given force constants (8 atoms): 2 s on 4 vCPUs (AMD EPYC).", "phonopy, phonon dispersion from given force constants (8 atoms): 2 s on 4 vCPUs (AMD EPYC).", "Together these used 3.0 vCPU-hours."]}}